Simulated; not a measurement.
{"formula": "Ti6Ni16Ge7", "space_group": "Fm-3m", "property": "plasma frequency and Fermi velocity", "method": {"name": "r²SCAN", "program": "The DFT code and BoltzTraP2 26.3.1", "known_error": "In our tests on 28 metals, its plasma frequencies missed the measured ones by 13% in the median and were mostly too high, most of all in the magnets Fe and FeSn, at 1.7 and 2.6 times the measured."}, "notes": ["BoltzTraP2 interpolated the bands from 364 irreducible k-points. The sums over the Fermi surface are at 300 K, without spin–orbit coupling. The plasma frequency is Drude's, unscreened. All electrons are taken to have one mean free path λ, which isn't calculated. Correlations that make electrons heavier are left out."], "structure": {"cell": {"a": 11.29}, "sites": [["Ti", "24e", 0.2987, 0, 0], ["Ni", "32f", 0.1182, 0.1182, 0.1182], ["Ni", "32f", 0.3344, 0.3344, 0.3344], ["Ge", "4a", 0, 0, 0], ["Ge", "24d", 0, 0.25, 0.25]], "relaxed_in": "r²SCAN", "starting_structure": "a calculated one from the Materials Project"}, "values": {"plasma_frequency_eV": 1.99, "rms_fermi_velocity_1e5_m_per_s": 1.8, "resistivity_times_mean_free_path_1e-16_ohm_m2": 24.5}, "ground_state": {"method": "r²SCAN", "program": "dft", "energy_above_hull_meV_per_atom": 30, "magnetic_order": "none"}, "notes_on_the_results": {"notes": ["On their own k-mesh, these sums have 0.58 states per eV and atom at the Fermi level."]}, "run_times": {"this_property": ["r²SCAN single point with band energies, 9 runs (29 atoms, 5×5×5 k-mesh): from 11 s (bands at 16 k-points) to 1.8 min (bands at 320 k-points) on 16 vCPUs (AMD EPYC), summing to 9.5 min.", "BoltzTraP2, band interpolation and Boltzmann transport, 5 runs (29 atoms, 14 bands): from 6 s (16 irreducible k-points) to 13 s (364 irreducible k-points) on 4 vCPUs (AMD EPYC), summing to 40 s.", "Together these used 2.6 vCPU-hours."]}}